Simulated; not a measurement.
{"formula": "K3(CO3)F", "space_group": "R-3c", "property": "point defect", "of": {"defect": "O vacancy"}, "method": {"name": "HSE06 supercell at one k-point, with the atoms held where r²SCAN left them after a search in PBEsol, and corrected for its size", "program": "VASP 6.6.1, with our DFT code for the band gap and the permittivities, and pydefect 0.10.1 for the correction", "known_error": "Seven anion vacancies' levels were 0.5 eV from measured ones on average."}, "notes": ["Charges from +2 to 0 were calculated, in a supercell of 64 atoms whose images lie 10.1 Å apart. There, at one mean-value k-point, away from Γ, VASP relaxed five defect structures with PBEsol, and then, with r²SCAN, the best at each charge that the defect held. A relaxation stops, often at its first step in the second functional, once it is predicted to gain under 4 meV more in the first or 8 meV in the second, and that gain is counted. One that runs out of steps may have up to 50 meV left. The size correction (after Kumagai and Oba) uses a static permittivity of 6.0 to 6.6 by axis.", "The remaining notes are on the crystal's structure and ground state.", "The gap in r²SCAN is typically 20 to 30% too narrow, by our tests."], "caution": "Some of these results are doubtful; see the notes after them.", "values": {"host_band_gap_eV": 5.87, "stable_charges": [2, 1, 0], "further_charges_may_be_stable": true, "transition_levels": [{"charges": "+2/+1", "above_valence_band_eV": 0.96, "below_conduction_band_eV": 4.92}, {"charges": "+1/0", "above_valence_band_eV": 2.39, "below_conduction_band_eV": 3.49}]}, "structure": {"cell": {"a": 7.421, "c": 16.106}, "sites": [["K", "18e", 0.4305, 0, 0.25], ["C", "6a", 0, 0, 0.25], ["O", "18e", 0.8254, 0, 0.25], ["F", "6b", 0, 0, 0]], "relaxed_in": "r²SCAN", "starting_structure": "a measured one from the Crystallography Open Database"}, "ground_state": {"method": "r²SCAN", "program": "our DFT code", "energy_above_hull_meV_per_atom": 3, "magnetic_order": "none"}, "notes_on_the_results": {"notes": ["VASP then ran HSE06 on three of the defect's structures and on the perfect cell, with the atoms held. Those are the states that were stable in r²SCAN or might become so, and the hybrid hasn't tested any other charge. The valence-band top is the perfect cell's highest level, moved by r²SCAN's step from its k-point to the true top, and the gap of 5.9 eV is HSE06's by our DFT code.", "As the Fermi level rises through the gap, the defect's charge goes from +2 to +1, then 0. (+2/+1) lies 0.96 eV above the valence-band top and 4.92 eV below the conduction-band bottom. (+1/0) lies 2.39 eV above the valence-band top and 3.49 eV below the conduction-band bottom. No negative state was found to be stable in the gap.", "Counting from the valence-band top, the study from r²SCAN's energies, in the same gap, has (+2/+1) at 0.83 eV; (+1/0) at 2.38 eV.", "At a charge of +2, its nearest C (at first 1.30 Å away) moves about 0.4 Å outwards. At a charge of +1, with one unpaired electron and 94% of the atoms' spin on one C and two O, its nearest C (at first 1.30 Å away) moves about 0.05 Å outwards. At a charge of 0, its nearest C (at first 1.30 Å away) moves about 0.1 Å inwards.", "No run was made at a negative charge, since the search stops where PBEsol shows no level of the defect's own for more electrons, so such a state isn't ruled out.", "The study in r²SCAN has these doubts, which the hybrid hasn't tested. With the Fermi level at the valence-band top, F on O's site and a distant vacancy of F together cost 0.7 eV less, so there this vacancy may turn into such a pair.", "In the study in r²SCAN, the last hole at a charge of +2 is bound hardly more deeply, if at all, than one that traps itself in the perfect crystal, which gains 1.06 eV with its self-interaction avoided. So it may belong or pass to the host, and that charge may not be stable. HSE06 often makes so wide a gap too narrow, by a few tenths of an eV or, in the widest, by over 2 eV, so levels may lie further from one edge or both than is given, and one just inside the true gap may be missed."]}, "run_times": {"this_property": ["Our DFT code, r²SCAN single point (16 atoms, 50 k-points): 9 s on 4 vCPUs (AMD EPYC).", "Our DFT code, HSE06 single point (16 atoms, 3×3×3 k-mesh): 16 s on 16 vCPUs (AMD EPYC).", "Our DFT code, r²SCAN single point with band energies (16 atoms, 80 k-points, bands at 4 k-points): 12 s on 4 vCPUs (AMD EPYC).", "Our DFT code, r²SCAN DFPT Γ-point phonons, permittivity and Born charges with their ground state (16 atoms, 50 k-points, further k-points of its own for the field's response): 29 s on 16 vCPUs (AMD EPYC).", "pydefect, finite-size charge corrections, 8 runs: 2 to 3 s each on 4 vCPUs, summing to 18 s.", "Its runs, timed or not, include those on the perfect crystal, and the semilocal search for the defect's structures."]}}